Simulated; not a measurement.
{"formula": "Ca2Ag2In", "space_group": "C2/c", "property": "optical response and colour of a metal", "method": {"name": "r²SCAN", "program": "dft", "known_error": "In our tests on 21 metals, its reflectance near 633 nm missed the measured one by 4 percentage points in the median, but by 19 to 28 in copper, TiN and AuAl₂, and in an earlier test by 38 in VN."}, "notes": ["The spectrum is that of independent particles, without local fields or spin–orbit coupling. The free electrons' damping isn't calculated, but taken as 0.1 eV. The transitions between bands are smeared by 0.1 eV, and their lifetimes, which would smooth peaks and dips, are left out.", "A reflectance is a flat surface's at normal incidence, and the colour is that of its mirror reflection in daylight. They and ε are means over polarisations. The film is free-standing and has that mean ε, and the sunlight is AM1.5G. The sphere is far smaller than the wavelength, and a value for a range is a mean over photon energy.", "r²SCAN puts the filled d bands of Ag too high, so any transitions from them begin too low, in a true metal by some tenths of an eV.", "The lowest plasmon is taken as the first energy at which ε₁ rises through zero with an ε₂ under 2, or under 5 if that zero is sharp. The strongest peak of energy loss can lie far higher."], "caution": "The crystal's structure or ground state is in some doubt; see the notes after the results.", "structure": {"cell": {"a": 10.307, "b": 5.882, "c": 8.551, "beta": 104.92}, "sites": [["Ca", "8f", 0.1509, 0.1458, 0.1493], ["Ag", "8f", 0.1322, 0.3648, 0.4948], ["In", "4e", 0, 0.6801, 0.25]], "relaxed_in": "r²SCAN", "starting_structure": "a guess, made by putting other elements into another crystal's structure, and relaxing or resizing it with learned potentials"}, "values": {"unscreened_plasma_energy_of_free_electrons_eV": 3.81, "least_unscreened_plasma_energy_over_polarisations_eV": 3.06, "polarisation_of_plasmon_and_onset": "in the direction in which the crystal conducts best", "lowest_plasmon_eV": 3.29, "interband_onset_eV": null, "width_of_clear_window_above_plasmon_eV": 0.0, "reflectance_percent": {"450 nm": 67, "550 nm": 69, "633 nm": 71, "650 nm": 71}, "permittivity_at_633_nm": {"ε1": -12, "ε2": 12}, "interband_ε2": {"0.5 eV": 69, "0.75 eV": 54, "1 eV": 40, "1.25 eV": 29, "1.5 eV": 22, "2 eV": 11, "3 eV": 3.4, "5 eV": 4.2}, "plasmonic_quality_−ε1/ε2_at_633_nm": 1.0, "colour_CIELAB": {"L*": 87, "a*": -1, "b*": 2, "C*": 2}, "sunlight_absorbed_by_an_opaque_piece_percent": 30, "daylight_through_a_10_nm_film_percent": 36, "width_of_hyperbolic_range_eV": 0.0, "absorption_of_a_small_sphere_in_water_um2_per_um3": {"400 to 700 nm": 35, "700 to 1350 nm": 4.6}, "mean_interband_ε2_from_800_to_2500_nm": 41}, "ground_state": {"method": "r²SCAN", "program": "dft", "energy_above_hull_meV_per_atom": 0, "magnetic_order": "none"}, "notes_on_the_results": {"notes": ["The free electrons' plasma energy is 3.81 eV (4.6 at 8° from c, 3.6 along b and 3.1 nearly perpendicular to the bc plane). The plasmon is given for light polarised in the direction in which the crystal conducts best. With the transitions between bands, the lowest plasmon lies at 3.29 eV, where that polarisation's ε₁ rises through zero and ε₂, with the free electrons' part, is 2.2. With such a loss a zero counts only if its width is under a fifth of its energy, and this one's width is 0.36 eV.", "Up to 8 eV, the mean ε₂ of the transitions between bands has a local peak of 4.7 at 4.4 eV. For light polarised in the direction in which the crystal conducts best, the ε₂ of the transitions between bands is already over 1 at 0.3 eV, the lowest energy that is looked at, so no onset is given. It is over 1 at the plasmon, so no clear window, in which it would stay under 1, opens there.", "At 633 nm, by axis, ε is −17 + 11i at 26° from c, −11 + 12i at 40° from a and −10 + 14i along b. Depending on the polarisation, the reflectance runs from 66 to 76%, a contrast of 10 points.", "Between 0.5 and 5 eV, a small sphere of it in water absorbs with its most prominent peak at 3.34 eV, where its cross-section for each volume is 92 μm² per μm³ and ε is −3.8 + 2.6i for the polarisation that absorbs most. The sphere's plasmon needs ε₁ near −3.5 and a small ε₂.", "From 4.19 eV to 5.07 eV, ε₁ is negative for one polarisation and positive for another, and that is the widest of several such stretches. But to count as hyperbolic it has to be larger in size than ε₂ in both, and no such range is 0.05 eV wide. Within that stretch it comes nearest at 4.36 eV, where ε is −1.0 + 5.6i nearly perpendicular to the ab plane and 0.54 + 3.5i at 5° from a.", "The remaining notes are on the crystal's structure and ground state.", "Learned potentials relaxed some other structures of this formula and put them higher, and DFT didn't calculate them, so one may still be lower."]}, "run_times": {"this_property": ["r²SCAN single point with independent-particle optics (10 atoms, 240 k-points, 162 bands, k·p interpolation between the k-points): 74 s on 16 vCPUs (AMD EPYC)."]}}